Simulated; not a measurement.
{"fragment": "SiH3", "formula": "SiH3", "covered_by": "Mo*, 24 in the cell, or 19.4 a nm²", "face": "tetragonal MoSi₂(112)", "about": "Part of a network of reactions for the thermal atomic layer deposition of MoSi2 on itself. The slab was cut from the crystal at rev-vdW-DF2's lattice (a = 3.215, c = 7.867 Å), and is 8.3 Å thick, with its lowest 57% of atoms held and Si outermost. In rev-vdW-DF2 it had the lowest surface energy of 19 endings of 9 low-index faces that aren't polar, each in its smallest cell, at chemical potentials midway between those of the film's equilibria with its two neighbouring solids. In rev-vdW-DF2's tests of this slab with Cl, CO and an adatom, a finer k-mesh than the energies' moved an energy of adsorption by up to 0.02 eV (1.8%), a wider cell (where the site was the same) by 0.03 eV (2.3%), and more held layers by 0.09 eV (7.4%), where the percentages are of those energies' mean size. Its outer atoms shift off their symmetric places, in patterns that lie within 0.02 eV a cell of one another. The film is taken to be this form of the crystal, though it may grow in another, or be amorphous.", "method": "Plane-wave PAW DFT in our DFT code. rev-vdW-DF2 made the structures and vibrations, from starts that learned potentials proposed, and r²SCAN+rVV10, optB88-vdW and RPBE are single points on those structures. optB88-vdW is close kin to rev-vdW-DF2, so their agreement shows little. RPBE has no dispersion, so it binds large fragments too weakly, to the slab and to each other. A star marks what is adsorbed. Energies are electronic, with no zero-point energy unless they say so. PET-MAD ran with D3 dispersion. The slab is Mo24Si60, with its lowest 48 atoms held, in a cell of 1.24 nm² by 27.5 Å, with a dipole correction. Its k-mesh is 2×2 shifted for structures and 3×3 for energies, which are extrapolated from a Gaussian smearing of 0.2 eV. Each energy had a search for lower electronic states. rev-vdW-DF2's also tested for a magnet, and the other methods have spin only where it found one. In a bond or a structure the slab's atoms are marked (s) and the layer's (l), and z is from the slab's highest atom under the layer alone. Atoms count as bonded within 1.22 times the sum of their covalent radii plus 0.1 Å, and hollows of different stacking aren't told apart. Wavenumbers are with the slab held still, so by the reduced mass the stretch of a bond to one of its atoms is too low, by up to about half where that atom is much the lighter. The layer is held still too, so the stretch of a heavy atom's bond to one of its light atoms can be several times too low. The layer serves as the surface. Its atoms stay near their places in the lowest arrangement found in which all touch the slab, and none of the slab's moves by over about 1.8 Å. Each energy is taken against that layer alone. Whatever the equation names is added to the whole layer. Whether such a layer would form, or last at a process's temperature, isn't tested here.", "the_layer_alone_in_rev-vdW-DF2": {"copies_by_their_bonds": {"Mo to 1 Si": 9, "Mo to 2 Mo and 5 Si": 6, "Mo to 1 Mo and 2 Si": 3, "Mo to 1 Mo and 3 Si": 3, "Mo to 2 Si": 3}, "contacts_of_bonding_length_between_copies": {"Mo–Mo": 73}}, "known_errors": ["Against 9 binding energies of H, O and small molecules on Ru, Rh and Ir, derived from measurements, the mean absolute error was 0.33 eV (29% of the mean size) in rev-vdW-DF2, 0.49 (43%) in r²SCAN+rVV10, 0.33 (29%) in optB88-vdW and 0.29 (25%) in RPBE. In rev-vdW-DF2, all of them were too strong. RPBE's error is mostly that of NH₃ and two alkanes, which it binds too weakly or not at all. In rev-vdW-DF2, 7 differences between them of over 0.2 eV (0.61 on average) were 25% off, and 100% had the right sign. So rev-vdW-DF2 missed our pass mark (0.2 eV and 25%, with differences under 50% off and 85% right in sign). Trends between faces are barely tested. No measured case had a halogen, a precursor or a large ligand, or was on Mo or a compound.", "That check is of clean faces. Among spectators only two values were checked, water's binding among O on Ru and CO's barrier to burning among O on Rh (with 0.44 of a layer, against the measured 0.5), and the mean absolute error was 0.18 eV (20% of the mean size) in rev-vdW-DF2, 0.33 (37%) in r²SCAN+rVV10, 0.18 (21%) in optB88-vdW and 0.27 (30%) in RPBE. These are too few for a pass.", "A lower arrangement may exist. A fragment that is no step's reactant has seldom had such a start.", "Of 161 random states and tops on covered faces, a search twice as long from another seed found one lower by over 0.1 eV for 29 (18%), by 1.12 eV at most, and only a higher one for 25. It found one for 1 of the 2 that had none.", "In 14 random cases with no spin in the narrower cells, VASP's r²SCAN+rVV10 gave the saddles' heights over their two ends within 0.008 eV of this program's on average (1.0% of their mean size), and 0.04 eV at worst."], "search": "The learned potential PET-MAD relaxed 32 starts, and then 16 changes to the lowest. Another learned potential relaxed the lowest again, with more starts. DFT relaxed 2 of the proposed structures.", "reaction": "SiH4(g) → SiH3* + 0.5 H2(g)", "its_energy_eV": {"clean": {"rev-vdW-DF2": -0.78, "r²SCAN+rVV10": -0.85, "optB88-vdW": -0.8, "RPBE": -0.51}}, "in_rev-vdW-DF2": {"bonded": "Si to 7 Mo; H to 1 Mo (×3)", "bonded_on_the_clean_face": "Si to 1 Si", "bonds_to_the_slab_Å": {"Si1–Mo(l)": [2.5, 2.54, 2.6, 2.68, 2.8, 2.81, 3.1], "H2–Mo(l)": [1.94], "H3–Mo(l)": [1.86], "H4–Mo(l)": [1.87]}, "own_bonds_Å": {"Si1–H2": 1.68, "Si1–H3": 1.78, "Si1–H4": 1.75}, "bader_charge_e": -0.69, "bader_charges_e": {"Si1": 0.9, "H2": -0.57, "H3": -0.48, "H4": -0.52}, "work_function_eV": {"the_layer_alone": 4.26, "with_it": 4.35}, "wavenumbers_cm-1": "250 271 284 478 573 602 654 853 1001 1317 1380 1447", "structure_Å": "Si1 0.00 0.00 3.07; H2 -1.19 0.64 4.07; H3 1.34 0.95 3.75; H4 0.40 -1.34 4.12; Mo(l) -1.89 -1.75 1.94; Mo(l) 0.53 -2.44 2.61; Mo(l) -2.43 0.79 2.59; Mo(l) 2.30 -1.22 1.39; Mo(l) -0.73 2.01 1.26; Mo(l) -0.19 -0.44 0.43; Mo(l) 1.90 1.21 1.99"}, "doubts": ["Some of these results are doubtful; see the notes after them."], "notes_on_the_results": {"doubts": ["SiH3* moves distant atoms of the slab or the layer by up to 1.07 Å, so its energy may include a change of the face itself.", "In rev-vdW-DF2 1 of 2 starts of SiH3* didn't stay as they were. The lowest of those moved an atom of the surface by 1.8 Å, 0.57 eV below the given state, which may be short-lived."]}, "run_times": ["a search for a fragment's layers with the learned potential PET-MAD (112 atoms): 2,851 s on 16 vCPUs (AMD EPYC).", "anneals by molecular dynamics, and relaxations with a learned potential, and not DFT (108 atoms): 99 s on one shared H100.", "relaxations with a learned potential, and not DFT, 2 runs (108 to 112 atoms): 1 to 15 s each on one shared H100.", "rev-vdW-DF2 relaxation of a slab in our DFT code, 7 runs (108 to 112 atoms): 120 to 332 s each on 16 vCPUs (AMD EPYC).", "rev-vdW-DF2 single point on a slab in our DFT code, with a search for lower electronic states, 4 runs (108 to 112 atoms): 69 to 1,150 s each on 16 vCPUs (AMD EPYC, Intel Xeon).", "a search for a fragment's poses with the learned potential PET-MAD (112 atoms): 410 s on 16 vCPUs (AMD EPYC).", "r²SCAN+rVV10 single point on a slab in our DFT code, with a search for lower electronic states, 2 runs (108 to 112 atoms): 256 to 409 s each on 16 vCPUs (AMD EPYC).", "optB88-vdW single point on a slab in our DFT code, with a search for lower electronic states, 2 runs (108 to 112 atoms): 61 to 135 s each on 16 vCPUs (AMD EPYC, Intel Xeon).", "RPBE single point on a slab in our DFT code, with a search for lower electronic states, 2 runs (108 to 112 atoms): 44 to 173 s each on 16 vCPUs (AMD EPYC, Intel Xeon).", "rev-vdW-DF2 force constants of an adsorbate by finite differences in our DFT code (112 atoms): 718 s on 16 vCPUs (Intel Xeon)."]}